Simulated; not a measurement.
{"formula": "Pd9AuBi2", "space_group": "P4/mmm", "property": "electric field gradients and quadrupole couplings", "method": {"name": "r²SCAN", "program": "our DFT code", "known_error": "In our tests on 74 crystals, 83 quadrupole couplings of various elements lay typically 10% from the measured ones, and within 25% four times in five, though small ones can be far off."}, "notes": ["The gradients are for atoms at rest. Vzz is the tensor's principal value of largest size. A coupling is the size of eQVzz/h, for the isotope's tabulated quadrupole moment Q (Stone, IAEA, INDC(NDS)-0833, 2021, and for Bi arXiv:2503.19488). A site's number counts its element's sites in the structure's order. The gradients are calculated with harder PAW data than usual, which can change the gradients at elements other than Bi by about a tenth.", "Spin–orbit coupling is left out, which can move the gradients at and beside Au and Bi. In our tests it moved some heavy elements' by next to nothing, and Bi's in Bi₂Se₃ by over half."], "caution": "Some of these results are doubtful; see the notes after them.", "structure": {"cell": {"a": 4.051, "c": 12.172}, "sites": [["Pd", "1a", 0, 0, 0], ["Pd", "2e", 0, 0.5, 0.5], ["Pd", "2g", 0, 0, 0.3358], ["Pd", "4i", 0, 0.5, 0.1614], ["Au", "1c", 0.5, 0.5, 0], ["Bi", "2h", 0.5, 0.5, 0.3223]], "relaxed_in": "r²SCAN", "starting_structure": "a calculated one from the Alexandria database"}, "values": {"sites": {"Pd1": {"Vzz_1e21_V_per_m2": 1.79, "asymmetry": 0.0, "isotope": "105Pd", "quadrupole_coupling_size_MHz": 28.6, "highest_NQR_line_MHz": 8.59}, "Pd2": {"Vzz_1e21_V_per_m2": -8.37, "asymmetry": 0.18, "isotope": "105Pd", "quadrupole_coupling_size_MHz": 134, "highest_NQR_line_MHz": 39.8}, "Pd3": {"Vzz_1e21_V_per_m2": -9.26, "asymmetry": 0.0, "isotope": "105Pd", "quadrupole_coupling_size_MHz": 148, "highest_NQR_line_MHz": 44.3}, "Pd4": {"Vzz_1e21_V_per_m2": -3.91, "asymmetry": 0.02, "isotope": "105Pd", "quadrupole_coupling_size_MHz": 62.4, "highest_NQR_line_MHz": 18.7}, "Bi": {"Vzz_1e21_V_per_m2": -3.91, "asymmetry": 0.0, "Vzz_axis": "along c", "isotope": "209Bi", "quadrupole_coupling_size_MHz": 39.9, "highest_NQR_line_MHz": 6.65}}}, "ground_state": {"method": "r²SCAN", "program": "our DFT code", "energy_above_hull_meV_per_atom": 5, "magnetic_order": "none"}, "notes_on_the_results": {"notes": ["By Löwdin's projections, Bi's p orbital along the axis of Vzz holds 1.01 electrons, and the two across it 0.98 each on average. These counts move charge from anions to cations, so they compare only between sites with like neighbours, and to about 0.03 electron. In our tests an imbalance of under 0.2 electron followed the gradient poorly.", "The gradient at Pd1, Pd2, Pd3 and Pd4 is what is left of large parts that cancel. In our repeats of gradients over 0.3 × 10²¹ V/m² that passed our other checks, our DFT code's and VASP's sizes differed by over a quarter at 3 of 36 sites of Pd and 12 of 55 of Pt.", "At Pd1, Pd2, Pd3, Pd4 and Au, a coarser mesh of k-points may change the gradient by up to a quarter, or by 0.04 × 10²¹ V/m² where it is small."]}, "run_times": {"this_property": ["Our DFT code, r²SCAN single point with electric field gradients (12 atoms, 968 k-points, 800 eV cutoff): 38 s on 16 vCPUs (Intel Xeon).", "Our DFT code, r²SCAN single point with electric field gradients (12 atoms, 432 k-points, 800 eV cutoff): 79 s on 4 vCPUs (Intel Xeon).", "Our DFT code, r²SCAN single point (12 atoms, 432 k-points): 49 s on 4 vCPUs (Intel Xeon).", "Together these used 19 vCPU-minutes."]}}